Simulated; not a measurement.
{"material": "amorphous Ca₀.₇Y₀.₃O₁.₁₅ on 4H-SiC", "family": "amorphous insulators on GaN and silicon carbide", "design": {"channel": "4H-SiC", "host": "Ca", "guest": "Y", "share": 0.3, "nitrogen": 0}, "what": "one periodic stack of amorphous Ca₀.₇Y₀.₃O₁.₁₅ and 4H-SiC(0001), with two interfaces", "formula": "Ca33Y14C120H24O66Si120", "method": "Quenched from the melt with the learned potential PET-MAD, and partly relaxed in r²SCAN with the channel's inner planes held. The barriers use this stack's line-up, HSE06 edges for the channel, and dielectric-dependent PBE0 edges for the vibrating glass. The channel is two mirrored halves, whose backs are capped with hydrogen and face each other across a gap.", "check_against_measurements": {"summary": "Barriers for holes were compared with 18 photoemission values from three groups, mostly of simple oxides on GaN. A change of insulator within one group's values was 0.63 eV off, against 1.03 eV for predicting no change, but among the metal oxides alone it was hardly better than predicting no change. Barriers for electrons failed the same check (1.6 eV off, no better than no change), and oxynitrides, the interface's own dipole and the other properties are unchecked.", "properties": {"barrier for holes": {"bar": "missed, with an error in a change of 0.63 eV, where 0.5 was allowed and predicting no change gives 1.03", "least_change_taken_as_resolved": "0.65 eV"}}, "failed": {"barrier for electrons": "an error in a change of 1.63 eV, against a bar of 0.50 and 1.60 for predicting no change"}}, "known_limit": "Against 12 measured cases on GaN and SiC, ten of this method's conduction edges were within about 0.8 eV, as often high as low. MgO's was about 3 eV too low, and that of an oxide of Al and Ti 1.5 eV too high. So a change in the barrier for electrons between insulators was no better than predicting none.", "caveats": ["By our own rule, a cell is partly crystallised if its cations' strongest Bragg peak is over half a perfect crystal's. Glassy ones have 0.15 to 0.4 of it, and some lie between.", "The hybrid's gaps of these glasses can miss those of real films by about 2 eV either way. Silica's is 9.9 eV against a measured 8.9 (Afanas'ev and Stesmans, 2000), and MgO's barriers on GaN are 2.3 eV for holes and 0.1 for electrons, against a measured 1.2 and 2.8 (Supardan and colleagues, 2019)."], "quench_ps": 13.8, "partly_crystallised": false, "strongest_bragg_peak_of_the_cations": 0.281, "barriers_ev": {"electrons": -1.331, "holes": 3.338}, "r2scan_gap_at_one_k_point_ev": 0.088, "largest_force_left_ev_angstrom": 0.166, "structure_from_learned_potential": {"lattice_angstrom": [[9.228, 5.328, 0.0], [-9.228, 5.328, 0.0], [0.0, 0.0, 50.99]], "sites_fractional": [["Si", 0.9987, 0.4976, 0.5384], ["Si", 0.1682, 0.8342, 0.537], ["Si", 0.001, 0.0001, 0.5376], ["Si", 0.1686, 0.3353, 0.5383], ["Si", 0.3368, 0.6685, 0.5381], ["Si", 0.3307, 0.1643, 0.5385], ["Si", 0.5004, 0.4993, 0.5396], ["Si", 0.6674, 0.833, 0.5382], ["Si", 0.4997, 0.9977, 0.5393], ["Si", 0.6633, 0.3339, 0.5375], ["Si", 0.8327, 0.6676, 0.5364], ["Si", 0.8322, 0.1666, 0.5378], ["C", 0.1669, 0.6652, 0.5257], ["C", 0.3356, 0.0006, 0.5254], ["C", 0.1665, 0.1673, 0.5254], ["C", 0.3349, 0.501, 0.5258], ["C", 0.5016, 0.8344, 0.5254], ["C", 0.4968, 0.3324, 0.5255], ["C", 0.6644, 0.6657, 0.5252], ["C", 0.8337, 0.9999, 0.5255], ["C", 0.6648, 0.166, 0.5258], ["C", 0.833, 0.499, 0.5251], ["C", 0.0014, 0.8346, 0.5247], ["C", 0.0002, 0.3328, 0.5255], ["Si", 0.1666, 0.6661, 0.4885], ["Si", 0.3343, 0.0004, 0.4885], ["Si", 0.1667, 0.1669, 0.4884], ["Si", 0.3339, 0.5002, 0.4887], ["Si", 0.5002, 0.8337, 0.4885], ["Si", 0.4991, 0.3333, 0.4886], ["Si", 0.6654, 0.6661, 0.4884], ["Si", 0.8333, 0.9999, 0.4884], ["Si", 0.6659, 0.1662, 0.4886], ["Si", 0.8333, 0.4995, 0.4883], ["Si", 0.0004, 0.8339, 0.488], ["Si", 0.0001, 0.3333, 0.4885], ["C", 0.1667, 0.5, 0.4758], ["C", 0.3333, 0.8333, 0.4758], ["C", 0.1667, 1.0, 0.4758], ["C", 0.3333, 0.3333, 0.4758], ["C", 0.5, 0.6667, 0.4758], ["C", 0.5, 0.1667, 0.4758], ["C", 0.6667, 0.5, 0.4758], ["C", 0.8333, 0.8333, 0.4758], ["C", 0.6667, 1.0, 0.4758], ["C", 0.8333, 0.3333, 0.4758], ["C", 0.0, 0.6667, 0.4758], ["C", 0.0, 0.1667, 0.4758], ["Si", 0.1667, 0.5, 0.4387], ["Si", 0.3333, 0.8333, 0.4387], ["Si", 0.1667, 1.0, 0.4387], ["Si", 0.3333, 0.3333, 0.4387], ["Si", 0.5, 0.6667, 0.4387], ["Si", 0.5, 0.1667, 0.4387], ["Si", 0.6667, 0.5, 0.4387], ["Si", 0.8333, 0.8333, 0.4387], ["Si", 0.6667, 1.0, 0.4387], ["Si", 0.8333, 0.3333, 0.4387], ["Si", 0.0, 0.6667, 0.4387], ["Si", 0.0, 0.1667, 0.4387], ["C", 0.1667, 0.6667, 0.4263], ["C", 0.3333, 0.0, 0.4263], ["C", 0.1667, 0.1667, 0.4263], ["C", 0.3333, 0.5, 0.4263], ["C", 0.5, 0.8333, 0.4263], ["C", 0.5, 0.3333, 0.4263], ["C", 0.6667, 0.6667, 0.4263], ["C", 0.8333, 0.0, 0.4263], ["C", 0.6667, 0.1667, 0.4263], ["C", 0.8333, 0.5, 0.4263], ["C", 0.0, 0.8333, 0.4263], ["C", 0.0, 0.3333, 0.4263], ["Si", 0.1667, 0.6667, 0.3893], ["Si", 0.3333, 0.0, 0.3893], ["Si", 0.1667, 0.1667, 0.3893], ["Si", 0.3333, 0.5, 0.3893], ["Si", 0.5, 0.8333, 0.3893], ["Si", 0.5, 0.3333, 0.3893], ["Si", 0.6667, 0.6667, 0.3893], ["Si", 0.8333, 0.0, 0.3893], ["Si", 0.6667, 0.1667, 0.3893], ["Si", 0.8333, 0.5, 0.3893], ["Si", 0.0, 0.8333, 0.3893], ["Si", 0.0, 0.3333, 0.3893], ["C", 1.0, 0.5, 0.3771], ["C", 0.1667, 0.8333, 0.3771], ["C", 0.0, 0.0, 0.3771], ["C", 0.1667, 0.3333, 0.3771], ["C", 0.3333, 0.6667, 0.3771], ["C", 0.3333, 0.1667, 0.3771], ["C", 0.5, 0.5, 0.3771], ["C", 0.6667, 0.8333, 0.3771], ["C", 0.5, 1.0, 0.3771], ["C", 0.6667, 0.3333, 0.3771], ["C", 0.8333, 0.6667, 0.3771], ["C", 0.8333, 0.1667, 0.3771], ["Si", 1.0, 0.5, 0.3399], ["Si", 0.1667, 0.8333, 0.3399], ["Si", 0.0, 0.0, 0.3399], ["Si", 0.1667, 0.3333, 0.3399], ["Si", 0.3333, 0.6667, 0.3399], ["Si", 0.3333, 0.1667, 0.3399], ["Si", 0.5, 0.5, 0.3399], ["Si", 0.6667, 0.8333, 0.3399], ["Si", 0.5, 1.0, 0.3399], ["Si", 0.6667, 0.3333, 0.3399], ["Si", 0.8333, 0.6667, 0.3399], ["Si", 0.8333, 0.1667, 0.3399], ["C", 0.1667, 0.6667, 0.3276], ["C", 0.3333, 0.0, 0.3276], ["C", 0.1667, 0.1667, 0.3276], ["C", 0.3333, 0.5, 0.3276], ["C", 0.5, 0.8333, 0.3276], ["C", 0.5, 0.3333, 0.3276], ["C", 0.6667, 0.6667, 0.3276], ["C", 0.8333, 0.0, 0.3276], ["C", 0.6667, 0.1667, 0.3276], ["C", 0.8333, 0.5, 0.3276], ["C", 0.0, 0.8333, 0.3276], ["C", 0.0, 0.3333, 0.3276], ["H", 0.1667, 0.6667, 0.3066], ["H", 0.3333, 0.0, 0.3066], ["H", 0.1667, 0.1667, 0.3066], ["H", 0.3333, 0.5, 0.3066], ["H", 0.5, 0.8333, 0.3066], ["H", 0.5, 0.3333, 0.3066], ["H", 0.6667, 0.6667, 0.3066], ["H", 0.8333, 0.0, 0.3066], ["H", 0.6667, 0.1667, 0.3066], ["H", 0.8333, 0.5, 0.3066], ["H", 0.0, 0.8333, 0.3066], ["H", 0.0, 0.3333, 0.3066], ["Si", 0.0058, 0.5056, 0.9991], ["Si", 0.1733, 0.8393, 0.0018], ["Si", 0.0004, 0.0006, 0.0009], ["Si", 0.1683, 0.332, 0.9992], ["Si", 0.3329, 0.6672, 0.9995], ["Si", 0.3348, 0.1671, 0.9998], ["Si", 0.5037, 0.5015, 0.9988], ["Si", 0.6645, 0.8329, 0.9995], ["Si", 0.5026, 0.0044, 0.0006], ["Si", 0.6701, 0.3347, 0.9988], ["Si", 0.8419, 0.6737, 0.9994], ["Si", 0.8342, 0.1673, 0.0], ["C", 0.1692, 0.6687, 0.0128], ["C", 0.3384, 0.0055, 0.0135], ["C", 0.1685, 0.1674, 0.0125], ["C", 0.3357, 0.5004, 0.0115], ["C", 0.4993, 0.8344, 0.0122], ["C", 0.503, 0.3348, 0.0114], ["C", 0.67, 0.6679, 0.0115], ["C", 0.8324, 0.9998, 0.0124], ["C", 0.6698, 0.1703, 0.0125], ["C", 0.836, 0.5025, 0.0114], ["C", 0.0034, 0.8363, 0.0131], ["C", 0.0028, 0.3355, 0.0116], ["Si", 0.167, 0.6666, 0.0494], ["Si", 0.3344, 0.0013, 0.0498], ["Si", 0.1671, 0.167, 0.0493], ["Si", 0.3338, 0.5, 0.0488], ["Si", 0.4996, 0.8333, 0.0492], ["Si", 0.5007, 0.3337, 0.0489], ["Si", 0.6672, 0.6667, 0.0488], ["Si", 0.8329, 0.9999, 0.0493], ["Si", 0.6672, 0.1676, 0.0493], ["Si", 0.8336, 0.5003, 0.0488], ["Si", 0.0001, 0.8335, 0.0496], ["Si", 0.0006, 0.3339, 0.0489], ["C", 0.1667, 0.5, 0.0616], ["C", 0.3333, 0.8333, 0.0616], ["C", 0.1667, 1.0, 0.0616], ["C", 0.3333, 0.3333, 0.0616], ["C", 0.5, 0.6667, 0.0616], ["C", 0.5, 0.1667, 0.0616], ["C", 0.6667, 0.5, 0.0616], ["C", 0.8333, 0.8333, 0.0616], ["C", 0.6667, 1.0, 0.0616], ["C", 0.8333, 0.3333, 0.0616], ["C", 0.0, 0.6667, 0.0616], ["C", 0.0, 0.1667, 0.0616], ["Si", 0.1667, 0.5, 0.0988], ["Si", 0.3333, 0.8333, 0.0988], ["Si", 0.1667, 1.0, 0.0988], ["Si", 0.3333, 0.3333, 0.0988], ["Si", 0.5, 0.6667, 0.0988], ["Si", 0.5, 0.1667, 0.0988], ["Si", 0.6667, 0.5, 0.0988], ["Si", 0.8333, 0.8333, 0.0988], ["Si", 0.6667, 1.0, 0.0988], ["Si", 0.8333, 0.3333, 0.0988], ["Si", 0.0, 0.6667, 0.0988], ["Si", 0.0, 0.1667, 0.0988], ["C", 0.1667, 0.6667, 0.1111], ["C", 0.3333, 0.0, 0.1111], ["C", 0.1667, 0.1667, 0.1111], ["C", 0.3333, 0.5, 0.1111], ["C", 0.5, 0.8333, 0.1111], ["C", 0.5, 0.3333, 0.1111], ["C", 0.6667, 0.6667, 0.1111], ["C", 0.8333, 0.0, 0.1111], ["C", 0.6667, 0.1667, 0.1111], ["C", 0.8333, 0.5, 0.1111], ["C", 0.0, 0.8333, 0.1111], ["C", 0.0, 0.3333, 0.1111], ["Si", 0.1667, 0.6667, 0.1481], ["Si", 0.3333, 0.0, 0.1481], ["Si", 0.1667, 0.1667, 0.1481], ["Si", 0.3333, 0.5, 0.1481], ["Si", 0.5, 0.8333, 0.1481], ["Si", 0.5, 0.3333, 0.1481], ["Si", 0.6667, 0.6667, 0.1481], ["Si", 0.8333, 0.0, 0.1481], ["Si", 0.6667, 0.1667, 0.1481], ["Si", 0.8333, 0.5, 0.1481], ["Si", 0.0, 0.8333, 0.1481], ["Si", 0.0, 0.3333, 0.1481], ["C", 1.0, 0.5, 0.1604], ["C", 0.1667, 0.8333, 0.1604], ["C", 0.0, 0.0, 0.1604], ["C", 0.1667, 0.3333, 0.1604], ["C", 0.3333, 0.6667, 0.1604], ["C", 0.3333, 0.1667, 0.1604], ["C", 0.5, 0.5, 0.1604], ["C", 0.6667, 0.8333, 0.1604], ["C", 0.5, 1.0, 0.1604], ["C", 0.6667, 0.3333, 0.1604], ["C", 0.8333, 0.6667, 0.1604], ["C", 0.8333, 0.1667, 0.1604], ["Si", 1.0, 0.5, 0.1975], ["Si", 0.1667, 0.8333, 0.1975], ["Si", 0.0, 0.0, 0.1975], ["Si", 0.1667, 0.3333, 0.1975], ["Si", 0.3333, 0.6667, 0.1975], ["Si", 0.3333, 0.1667, 0.1975], ["Si", 0.5, 0.5, 0.1975], ["Si", 0.6667, 0.8333, 0.1975], ["Si", 0.5, 1.0, 0.1975], ["Si", 0.6667, 0.3333, 0.1975], ["Si", 0.8333, 0.6667, 0.1975], ["Si", 0.8333, 0.1667, 0.1975], ["C", 0.1667, 0.6667, 0.2099], ["C", 0.3333, 0.0, 0.2099], ["C", 0.1667, 0.1667, 0.2099], ["C", 0.3333, 0.5, 0.2099], ["C", 0.5, 0.8333, 0.2099], ["C", 0.5, 0.3333, 0.2099], ["C", 0.6667, 0.6667, 0.2099], ["C", 0.8333, 0.0, 0.2099], ["C", 0.6667, 0.1667, 0.2099], ["C", 0.8333, 0.5, 0.2099], ["C", 0.0, 0.8333, 0.2099], ["C", 0.0, 0.3333, 0.2099], ["H", 0.1667, 0.6667, 0.2309], ["H", 0.3333, 0.0, 0.2309], ["H", 0.1667, 0.1667, 0.2309], ["H", 0.3333, 0.5, 0.2309], ["H", 0.5, 0.8333, 0.2309], ["H", 0.5, 0.3333, 0.2309], ["H", 0.6667, 0.6667, 0.2309], ["H", 0.8333, 0.0, 0.2309], ["H", 0.6667, 0.1667, 0.2309], ["H", 0.8333, 0.5, 0.2309], ["H", 0.0, 0.8333, 0.2309], ["H", 0.0, 0.3333, 0.2309], ["O", 0.7011, 0.864, 0.6885], ["O", 0.4793, 0.0746, 0.7984], ["Ca", 0.2738, 0.652, 0.6632], ["Ca", 0.4676, 0.3064, 0.6], ["O", 0.201, 0.179, 0.8623], ["Ca", 0.4416, 0.392, 0.8818], ["Y", 0.4714, 0.1347, 0.9372], ["O", 0.9896, 0.2241, 0.9181], ["O", 0.7408, 0.5224, 0.6804], ["O", 0.9947, 0.4411, 0.8619], ["O", 0.8024, 0.0758, 0.7396], ["Ca", 0.9726, 0.718, 0.6579], ["O", 0.9131, 0.7942, 0.7495], ["O", 0.8295, 0.1668, 0.5698], ["O", 0.6707, 0.8349, 0.5702], ["O", 0.0119, 0.5154, 0.9672], ["O", 0.1712, 0.3393, 0.5704], ["O", 0.3184, 0.1526, 0.5704], ["O", 0.5065, 0.0167, 0.9688], ["Ca", 0.9043, 0.9442, 0.7111], ["O", 0.006, 0.7398, 0.6156], ["O", 0.3203, 0.9054, 0.9176], ["O", 0.3288, 0.6612, 0.9674], ["O", 0.9067, 0.1127, 0.8614], ["O", 0.0355, 0.9215, 0.9172], ["Ca", 0.1629, 0.6732, 0.5943], ["O", 0.368, 0.3972, 0.634], ["Ca", 0.8608, 0.9538, 0.7737], ["Ca", 0.5838, 0.956, 0.7091], ["Ca", 0.8842, 0.2712, 0.8284], ["Y", 0.0697, 0.7463, 0.9385], ["O", 0.6435, 0.8828, 0.9085], ["O", 0.9952, 0.4946, 0.5706], ["Ca", 0.911, 0.6647, 0.785], ["Y", 0.9992, 0.0236, 0.8355], ["O", 0.3326, 0.6899, 0.6225], ["O", 0.3375, 0.1979, 0.9125], ["Y", 0.5303, 0.8379, 0.6007], ["Ca", 0.7651, 0.2454, 0.7649], ["Ca", 0.831, 0.5192, 0.5933], ["O", 0.3817, 0.8744, 0.6809], ["O", 0.3326, 0.1656, 0.9675], ["Y", 0.2126, 0.9922, 0.8851], ["Ca", 0.8204, 0.9884, 0.9432], ["O", 0.4967, 0.4927, 0.5716], ["Ca", 0.3311, 0.4974, 0.9424], ["Ca", 0.4905, 0.0773, 0.6529], ["O", 0.0021, 0.8424, 0.8622], ["O", 0.6134, 0.4624, 0.8491], ["Ca", 0.7779, 0.4417, 0.8819], ["Y", 0.4874, 0.9529, 0.8331], ["Ca", 0.4162, 0.7406, 0.8835], ["Ca", 0.0886, 0.701, 0.8424], ["Y", 0.2687, 0.957, 0.7027], ["Y", 0.162, 0.9785, 0.5984], ["Ca", 0.2135, 0.1822, 0.6549], ["Ca", 0.3338, 0.5006, 0.5975], ["Ca", 0.8962, 0.6226, 0.7158], ["O", 0.1463, 0.7764, 0.7997], ["Ca", 0.832, 0.8184, 0.5967], ["O", 0.1864, 0.8526, 0.9707], ["Ca", 0.6005, 0.3005, 0.8206], ["O", 0.9445, 0.1288, 0.8041], ["O", 0.3289, 0.092, 0.6268], ["O", 0.5479, 0.798, 0.8469], ["Y", 0.2909, 0.9548, 0.7759], ["O", 0.5102, 0.5008, 0.9663], ["O", 0.6529, 0.8299, 0.9678], ["O", 0.3052, 0.8661, 0.8596], ["O", 0.1743, 0.8404, 0.5688], ["Y", 0.8812, 0.3392, 0.9397], ["O", 0.039, 0.8458, 0.6947], ["Ca", 0.652, 0.6736, 0.8325], ["O", 0.6561, 0.5679, 0.9027], ["O", 0.9969, 0.0014, 0.969], ["Y", 0.1545, 0.1421, 0.9412], ["O", 0.6565, 0.0349, 0.6279], ["O", 0.6798, 0.2407, 0.9127], ["O", 0.1715, 0.3224, 0.967], ["O", 0.8978, 0.5423, 0.9204], ["O", 0.83, 0.1663, 0.9681], ["O", 0.5044, 0.9906, 0.5717], ["O", 0.8472, 0.8094, 0.8095], ["O", 0.8032, 0.3898, 0.7317], ["Y", 0.7964, 0.9765, 0.6524], ["Y", 0.0928, 0.313, 0.8802], ["Ca", 0.8986, 0.2517, 0.7071], ["Ca", 0.9987, 0.1765, 0.5934], ["O", 0.8097, 0.3978, 0.7995], ["O", 0.6875, 0.1814, 0.6849], ["O", 0.6766, 0.3729, 0.6257], ["O", 0.3839, 0.9684, 0.7387], ["O", 0.6705, 0.7631, 0.629], ["Ca", 0.8219, 0.8047, 0.8928], ["Ca", 0.7211, 0.0898, 0.8855], ["Ca", 0.8168, 0.3801, 0.6581], ["O", 0.3463, 0.6765, 0.5702], ["O", 0.0035, 0.0009, 0.57], ["O", 0.6723, 0.3342, 0.9658], ["O", 0.0002, 0.0291, 0.6259], ["O", 0.8305, 0.673, 0.5677], ["O", 0.8594, 0.6852, 0.967], ["Ca", 0.6014, 0.3131, 0.7045], ["O", 0.6561, 0.3374, 0.5694], ["Y", 0.6957, 0.5246, 0.9421], ["O", 0.3786, 0.1665, 0.6858], ["Ca", 0.6694, 0.179, 0.5941], ["Ca", 0.48, 0.8437, 0.9435], ["Ca", 0.595, 0.5418, 0.6486], ["O", 0.0368, 0.5545, 0.6709], ["O", 0.9813, 0.1352, 0.6813], ["O", 0.6476, 0.1591, 0.8483], ["O", 0.3083, 0.4991, 0.8961]]}, "structure_after_r2scan": {"lattice_angstrom": [[9.228, 5.328, 0.0], [-9.228, 5.328, 0.0], [0.0, 0.0, 50.99]], "sites_fractional": [["Si", 0.0003, 0.4985, 0.5384], ["Si", 0.1685, 0.8362, 0.5367], ["Si", 0.0016, 0.001, 0.5374], ["Si", 0.1692, 0.3355, 0.5381], ["Si", 0.3369, 0.6689, 0.5379], ["Si", 0.3325, 0.166, 0.5383], ["Si", 0.5006, 0.5006, 0.5392], ["Si", 0.6687, 0.8339, 0.5375], ["Si", 0.4989, 0.9974, 0.5382], ["Si", 0.6651, 0.336, 0.5375], ["Si", 0.8335, 0.6687, 0.5362], ["Si", 0.8337, 0.1667, 0.537], ["C", 0.1676, 0.6667, 0.5259], ["C", 0.3356, 0.0016, 0.5251], ["C", 0.1675, 0.1679, 0.5255], ["C", 0.3349, 0.5015, 0.5258], ["C", 0.5016, 0.834, 0.5252], ["C", 0.4984, 0.3338, 0.5257], ["C", 0.6649, 0.6659, 0.5251], ["C", 0.8346, 0.0004, 0.5251], ["C", 0.6656, 0.1672, 0.5259], ["C", 0.8342, 0.4999, 0.5253], ["C", 0.0014, 0.8353, 0.5246], ["C", 0.0012, 0.3335, 0.5255], ["Si", 0.1669, 0.6664, 0.4885], ["Si", 0.3343, 0.0007, 0.4883], ["Si", 0.1669, 0.167, 0.4884], ["Si", 0.334, 0.5004, 0.4886], ["Si", 0.5002, 0.8334, 0.4883], ["Si", 0.4995, 0.3336, 0.4885], ["Si", 0.6656, 0.6662, 0.4883], ["Si", 0.8338, 1.0, 0.4882], ["Si", 0.6661, 0.1667, 0.4885], ["Si", 0.8337, 0.4998, 0.4883], ["Si", 0.0004, 0.8341, 0.488], ["Si", 0.0005, 0.3336, 0.4884], ["C", 0.1667, 0.5, 0.4758], ["C", 0.3333, 0.8333, 0.4758], ["C", 0.1667, 1.0, 0.4758], ["C", 0.3333, 0.3333, 0.4758], ["C", 0.5, 0.6667, 0.4758], ["C", 0.5, 0.1667, 0.4758], ["C", 0.6667, 0.5, 0.4758], ["C", 0.8333, 0.8333, 0.4758], ["C", 0.6667, 1.0, 0.4758], ["C", 0.8333, 0.3333, 0.4758], ["C", 0.0, 0.6667, 0.4758], ["C", 0.0, 0.1667, 0.4758], ["Si", 0.1667, 0.5, 0.4387], ["Si", 0.3333, 0.8333, 0.4387], ["Si", 0.1667, 1.0, 0.4387], ["Si", 0.3333, 0.3333, 0.4387], ["Si", 0.5, 0.6667, 0.4387], ["Si", 0.5, 0.1667, 0.4387], ["Si", 0.6667, 0.5, 0.4387], ["Si", 0.8333, 0.8333, 0.4387], ["Si", 0.6667, 1.0, 0.4387], ["Si", 0.8333, 0.3333, 0.4387], ["Si", 0.0, 0.6667, 0.4387], ["Si", 0.0, 0.1667, 0.4387], ["C", 0.1667, 0.6667, 0.4263], ["C", 0.3333, 0.0, 0.4263], ["C", 0.1667, 0.1667, 0.4263], ["C", 0.3333, 0.5, 0.4263], ["C", 0.5, 0.8333, 0.4263], ["C", 0.5, 0.3333, 0.4263], ["C", 0.6667, 0.6667, 0.4263], ["C", 0.8333, 0.0, 0.4263], ["C", 0.6667, 0.1667, 0.4263], ["C", 0.8333, 0.5, 0.4263], ["C", 0.0, 0.8333, 0.4263], ["C", 0.0, 0.3333, 0.4263], ["Si", 0.1667, 0.6667, 0.3893], ["Si", 0.3333, 0.0, 0.3893], ["Si", 0.1667, 0.1667, 0.3893], ["Si", 0.3333, 0.5, 0.3893], ["Si", 0.5, 0.8333, 0.3893], ["Si", 0.5, 0.3333, 0.3893], ["Si", 0.6667, 0.6667, 0.3893], ["Si", 0.8333, 0.0, 0.3893], ["Si", 0.6667, 0.1667, 0.3893], ["Si", 0.8333, 0.5, 0.3893], ["Si", 0.0, 0.8333, 0.3893], ["Si", 0.0, 0.3333, 0.3893], ["C", 1.0, 0.5, 0.3771], ["C", 0.1667, 0.8333, 0.3771], ["C", 0.0, 0.0, 0.3771], ["C", 0.1667, 0.3333, 0.3771], ["C", 0.3333, 0.6667, 0.3771], ["C", 0.3333, 0.1667, 0.3771], ["C", 0.5, 0.5, 0.3771], ["C", 0.6667, 0.8333, 0.3771], ["C", 0.5, 1.0, 0.3771], ["C", 0.6667, 0.3333, 0.3771], ["C", 0.8333, 0.6667, 0.3771], ["C", 0.8333, 0.1667, 0.3771], ["Si", 1.0, 0.5, 0.3399], ["Si", 0.1667, 0.8333, 0.3399], ["Si", 0.0, 0.0, 0.3399], ["Si", 0.1667, 0.3333, 0.3399], ["Si", 0.3333, 0.6667, 0.3399], ["Si", 0.3333, 0.1667, 0.3399], ["Si", 0.5, 0.5, 0.3399], ["Si", 0.6667, 0.8333, 0.3399], ["Si", 0.5, 1.0, 0.3399], ["Si", 0.6667, 0.3333, 0.3399], ["Si", 0.8333, 0.6667, 0.3399], ["Si", 0.8333, 0.1667, 0.3399], ["C", 0.1667, 0.6667, 0.3276], ["C", 0.3333, 0.0, 0.3276], ["C", 0.1667, 0.1667, 0.3276], ["C", 0.3333, 0.5, 0.3276], ["C", 0.5, 0.8333, 0.3276], ["C", 0.5, 0.3333, 0.3276], ["C", 0.6667, 0.6667, 0.3276], ["C", 0.8333, 0.0, 0.3276], ["C", 0.6667, 0.1667, 0.3276], ["C", 0.8333, 0.5, 0.3276], ["C", 0.0, 0.8333, 0.3276], ["C", 0.0, 0.3333, 0.3276], ["H", 0.1667, 0.6667, 0.3066], ["H", 0.3333, 0.0, 0.3066], ["H", 0.1667, 0.1667, 0.3066], ["H", 0.3333, 0.5, 0.3066], ["H", 0.5, 0.8333, 0.3066], ["H", 0.5, 0.3333, 0.3066], ["H", 0.6667, 0.6667, 0.3066], ["H", 0.8333, 0.0, 0.3066], ["H", 0.6667, 0.1667, 0.3066], ["H", 0.8333, 0.5, 0.3066], ["H", 0.0, 0.8333, 0.3066], ["H", 0.0, 0.3333, 0.3066], ["Si", 0.0021, 0.5029, 0.9993], ["Si", 0.1724, 0.837, 0.0002], ["Si", 0.9984, 0.9961, 0.0012], ["Si", 0.1646, 0.3286, 0.9999], ["Si", 0.3309, 0.6648, 0.9994], ["Si", 0.335, 0.1653, 0.9996], ["Si", 0.4956, 0.499, 0.9993], ["Si", 0.6666, 0.8315, 0.0], ["Si", 0.501, 0.9997, 0.9998], ["Si", 0.6667, 0.3299, 0.9996], ["Si", 0.8315, 0.6658, 0.0006], ["Si", 0.8319, 0.1634, 0.0004], ["C", 0.1671, 0.6674, 0.0121], ["C", 0.3364, 0.002, 0.0126], ["C", 0.1674, 0.1642, 0.0122], ["C", 0.3305, 0.4976, 0.0119], ["C", 0.4989, 0.8317, 0.0118], ["C", 0.5006, 0.3335, 0.0113], ["C", 0.6643, 0.6639, 0.0121], ["C", 0.833, 0.9983, 0.0128], ["C", 0.6667, 0.1656, 0.0124], ["C", 0.8328, 0.4985, 0.0117], ["C", 0.0004, 0.8306, 0.0124], ["C", 0.9998, 0.3334, 0.0115], ["Si", 0.1667, 0.6667, 0.0492], ["Si", 0.334, 0.0004, 0.0494], ["Si", 0.1671, 0.1663, 0.0493], ["Si", 0.3328, 0.4996, 0.0491], ["Si", 0.4995, 0.833, 0.0491], ["Si", 0.5001, 0.3334, 0.049], ["Si", 0.6659, 0.6659, 0.0493], ["Si", 0.833, 0.9997, 0.0495], ["Si", 0.6665, 0.1665, 0.0493], ["Si", 0.8332, 0.4995, 0.0491], ["Si", 0.0, 0.8325, 0.0494], ["Si", 0.0001, 0.3337, 0.049], ["C", 0.1667, 0.5, 0.0616], ["C", 0.3333, 0.8333, 0.0616], ["C", 0.1667, 1.0, 0.0616], ["C", 0.3333, 0.3333, 0.0616], ["C", 0.5, 0.6667, 0.0616], ["C", 0.5, 0.1667, 0.0616], ["C", 0.6667, 0.5, 0.0616], ["C", 0.8333, 0.8333, 0.0616], ["C", 0.6667, 1.0, 0.0616], ["C", 0.8333, 0.3333, 0.0616], ["C", 0.0, 0.6667, 0.0616], ["C", 0.0, 0.1667, 0.0616], ["Si", 0.1667, 0.5, 0.0988], ["Si", 0.3333, 0.8333, 0.0988], ["Si", 0.1667, 1.0, 0.0988], ["Si", 0.3333, 0.3333, 0.0988], ["Si", 0.5, 0.6667, 0.0988], ["Si", 0.5, 0.1667, 0.0988], ["Si", 0.6667, 0.5, 0.0988], ["Si", 0.8333, 0.8333, 0.0988], ["Si", 0.6667, 1.0, 0.0988], ["Si", 0.8333, 0.3333, 0.0988], ["Si", 0.0, 0.6667, 0.0988], ["Si", 0.0, 0.1667, 0.0988], ["C", 0.1667, 0.6667, 0.1111], ["C", 0.3333, 0.0, 0.1111], ["C", 0.1667, 0.1667, 0.1111], ["C", 0.3333, 0.5, 0.1111], ["C", 0.5, 0.8333, 0.1111], ["C", 0.5, 0.3333, 0.1111], ["C", 0.6667, 0.6667, 0.1111], ["C", 0.8333, 0.0, 0.1111], ["C", 0.6667, 0.1667, 0.1111], ["C", 0.8333, 0.5, 0.1111], ["C", 0.0, 0.8333, 0.1111], ["C", 0.0, 0.3333, 0.1111], ["Si", 0.1667, 0.6667, 0.1481], ["Si", 0.3333, 0.0, 0.1481], ["Si", 0.1667, 0.1667, 0.1481], ["Si", 0.3333, 0.5, 0.1481], ["Si", 0.5, 0.8333, 0.1481], ["Si", 0.5, 0.3333, 0.1481], ["Si", 0.6667, 0.6667, 0.1481], ["Si", 0.8333, 0.0, 0.1481], ["Si", 0.6667, 0.1667, 0.1481], ["Si", 0.8333, 0.5, 0.1481], ["Si", 0.0, 0.8333, 0.1481], ["Si", 0.0, 0.3333, 0.1481], ["C", 1.0, 0.5, 0.1604], ["C", 0.1667, 0.8333, 0.1604], ["C", 0.0, 0.0, 0.1604], ["C", 0.1667, 0.3333, 0.1604], ["C", 0.3333, 0.6667, 0.1604], ["C", 0.3333, 0.1667, 0.1604], ["C", 0.5, 0.5, 0.1604], ["C", 0.6667, 0.8333, 0.1604], ["C", 0.5, 1.0, 0.1604], ["C", 0.6667, 0.3333, 0.1604], ["C", 0.8333, 0.6667, 0.1604], ["C", 0.8333, 0.1667, 0.1604], ["Si", 1.0, 0.5, 0.1975], ["Si", 0.1667, 0.8333, 0.1975], ["Si", 0.0, 0.0, 0.1975], ["Si", 0.1667, 0.3333, 0.1975], ["Si", 0.3333, 0.6667, 0.1975], ["Si", 0.3333, 0.1667, 0.1975], ["Si", 0.5, 0.5, 0.1975], ["Si", 0.6667, 0.8333, 0.1975], ["Si", 0.5, 1.0, 0.1975], ["Si", 0.6667, 0.3333, 0.1975], ["Si", 0.8333, 0.6667, 0.1975], ["Si", 0.8333, 0.1667, 0.1975], ["C", 0.1667, 0.6667, 0.2099], ["C", 0.3333, 0.0, 0.2099], ["C", 0.1667, 0.1667, 0.2099], ["C", 0.3333, 0.5, 0.2099], ["C", 0.5, 0.8333, 0.2099], ["C", 0.5, 0.3333, 0.2099], ["C", 0.6667, 0.6667, 0.2099], ["C", 0.8333, 0.0, 0.2099], ["C", 0.6667, 0.1667, 0.2099], ["C", 0.8333, 0.5, 0.2099], ["C", 0.0, 0.8333, 0.2099], ["C", 0.0, 0.3333, 0.2099], ["H", 0.1667, 0.6667, 0.2309], ["H", 0.3333, 0.0, 0.2309], ["H", 0.1667, 0.1667, 0.2309], ["H", 0.3333, 0.5, 0.2309], ["H", 0.5, 0.8333, 0.2309], ["H", 0.5, 0.3333, 0.2309], ["H", 0.6667, 0.6667, 0.2309], ["H", 0.8333, 0.0, 0.2309], ["H", 0.6667, 0.1667, 0.2309], ["H", 0.8333, 0.5, 0.2309], ["H", 0.0, 0.8333, 0.2309], ["H", 0.0, 0.3333, 0.2309], ["O", 0.6781, 0.8099, 0.6836], ["O", 0.3788, 0.0592, 0.8031], ["Ca", 0.2353, 0.584, 0.6577], ["Ca", 0.4823, 0.3199, 0.5987], ["O", 0.1236, 0.1679, 0.8603], ["Ca", 0.3902, 0.3787, 0.8802], ["Y", 0.452, 0.0985, 0.935], ["O", 0.9852, 0.2266, 0.9191], ["O", 0.6757, 0.4593, 0.6843], ["O", 0.9466, 0.4486, 0.8612], ["O", 0.7457, 0.0297, 0.7369], ["Ca", 0.9324, 0.6582, 0.654], ["O", 0.8525, 0.7683, 0.7507], ["O", 0.8314, 0.1644, 0.5691], ["O", 0.673, 0.8367, 0.5695], ["O", 0.0011, 0.5126, 0.9667], ["O", 0.1732, 0.3396, 0.5704], ["O", 0.3256, 0.1592, 0.5704], ["O", 0.5035, 0.0038, 0.9677], ["Ca", 0.8739, 0.8984, 0.709], ["O", 0.0152, 0.7556, 0.6155], ["O", 0.4051, 0.9065, 0.9115], ["O", 0.3259, 0.6586, 0.9672], ["O", 0.8385, 0.1243, 0.8596], ["O", 0.0051, 0.8964, 0.9179], ["Ca", 0.1644, 0.6828, 0.5938], ["O", 0.3321, 0.4268, 0.6413], ["Ca", 0.7922, 0.9307, 0.7717], ["Ca", 0.5554, 0.8963, 0.7048], ["Ca", 0.8116, 0.2731, 0.8302], ["Y", 0.0141, 0.7185, 0.9437], ["O", 0.671, 0.8632, 0.9101], ["O", 0.9998, 0.4961, 0.5707], ["Ca", 0.826, 0.6441, 0.7881], ["Y", 0.9146, 0.0192, 0.8346], ["O", 0.3353, 0.729, 0.624], ["O", 0.3017, 0.1625, 0.9094], ["Y", 0.5301, 0.8396, 0.5992], ["Ca", 0.757, 0.2323, 0.7674], ["Ca", 0.8388, 0.5263, 0.5932], ["O", 0.3346, 0.8004, 0.6834], ["O", 0.3373, 0.1643, 0.9667], ["Y", 0.1324, 0.9914, 0.8823], ["Ca", 0.8318, 0.9887, 0.9421], ["O", 0.4946, 0.495, 0.5715], ["Ca", 0.296, 0.4888, 0.9415], ["Ca", 0.4302, 0.9879, 0.6508], ["O", 0.9179, 0.8394, 0.8606], ["O", 0.5178, 0.4697, 0.8425], ["Ca", 0.7222, 0.3881, 0.8847], ["Y", 0.4132, 0.9759, 0.8394], ["Ca", 0.3096, 0.7209, 0.8836], ["Ca", 0.0056, 0.6855, 0.8444], ["Y", 0.215, 0.8843, 0.7033], ["Y", 0.1661, 0.9872, 0.5979], ["Ca", 0.2044, 0.1725, 0.6557], ["Ca", 0.332, 0.5017, 0.5967], ["Ca", 0.8249, 0.5721, 0.7177], ["O", 0.0543, 0.7468, 0.8025], ["Ca", 0.8313, 0.818, 0.5961], ["O", 0.1847, 0.8492, 0.9683], ["Ca", 0.5267, 0.3047, 0.8181], ["O", 0.8571, 0.1266, 0.8006], ["O", 0.3387, 0.1077, 0.6267], ["O", 0.4851, 0.8296, 0.8523], ["Y", 0.2013, 0.9191, 0.7787], ["O", 0.4872, 0.4971, 0.9666], ["O", 0.6696, 0.8301, 0.9684], ["O", 0.2139, 0.8583, 0.8623], ["O", 0.1748, 0.847, 0.5685], ["Y", 0.8605, 0.3248, 0.9412], ["O", 0.9856, 0.7698, 0.6942], ["Ca", 0.5863, 0.6963, 0.8373], ["O", 0.5977, 0.5013, 0.9031], ["O", 0.9974, 0.9897, 0.9691], ["Y", 0.1567, 0.1384, 0.9435], ["O", 0.6521, 0.0446, 0.6274], ["O", 0.6644, 0.2109, 0.9142], ["O", 0.1635, 0.3145, 0.9675], ["O", 0.862, 0.5275, 0.9199], ["O", 0.8279, 0.1591, 0.9683], ["O", 0.5007, 0.9888, 0.5707], ["O", 0.7672, 0.8078, 0.8096], ["O", 0.7688, 0.3438, 0.7308], ["Y", 0.7883, 0.9707, 0.6507], ["Y", 0.0386, 0.3065, 0.8799], ["Ca", 0.8498, 0.2078, 0.7061], ["Ca", 0.9991, 0.1801, 0.5933], ["O", 0.7385, 0.3854, 0.7981], ["O", 0.6372, 0.1185, 0.6835], ["O", 0.6843, 0.4466, 0.6272], ["O", 0.2821, 0.9023, 0.7433], ["O", 0.6609, 0.7703, 0.6265], ["Ca", 0.7785, 0.7468, 0.897], ["Ca", 0.6398, 0.0199, 0.8869], ["Ca", 0.7458, 0.3297, 0.6554], ["O", 0.3458, 0.6757, 0.5704], ["O", 0.0049, 0.0033, 0.57], ["O", 0.6682, 0.3258, 0.9665], ["O", 0.9958, 0.0362, 0.6262], ["O", 0.8323, 0.6738, 0.5675], ["O", 0.8276, 0.6628, 0.9676], ["Ca", 0.5483, 0.2446, 0.7045], ["O", 0.6603, 0.3414, 0.5699], ["Y", 0.6537, 0.4914, 0.9439], ["O", 0.3239, 0.0956, 0.6866], ["Ca", 0.6675, 0.1709, 0.591], ["Ca", 0.5011, 0.8286, 0.9441], ["Ca", 0.5786, 0.5643, 0.6535], ["O", 0.986, 0.4826, 0.6573], ["O", 0.9503, 0.0974, 0.6833], ["O", 0.5812, 0.1878, 0.8509], ["O", 0.2599, 0.4888, 0.8943]]}, "definitions": "The barrier for holes is the channel's valence edge less the insulator's, and that for electrons is the insulator's conduction edge less the channel's. By our own rule, the glass's valence edge passes over one filled level for every 20 anions, which in oxides usually puts it 0.2 to 0.7 eV under the highest, and with nitrogen can put it further. Its conduction edge passes over up to as many empty levels that are spread over fewer than ten atoms.", "run_times": ["r²SCAN and HSE06 on the channel's crystal (8 atoms): 8 s on 16 vCPUs (Intel Xeon).", "melt, quench and vibrations of the glass with PET-MAD, 6 runs (101 atoms): 681 to 1,760 s each on 4 vCPUs (AMD EPYC, Intel Xeon).", "r²SCAN relaxation of the glass in the DFT code, 6 runs (101 atoms): 188 to 1,106 s each on 16 vCPUs (Intel Xeon).", "levels of the glass in the DFT code, once with HSE06 and twice with dielectric-dependent PBE0, 6 runs (101 atoms): 273 to 957 s each on 16 vCPUs (Intel Xeon).", "melt and quench of the insulator on the channel with PET-MAD, 10 runs (281 atoms): 476 to 1,694 s each on 16 vCPUs (AMD EPYC, Intel Xeon).", "r²SCAN relaxation of the stack in the DFT code, 10 runs (377 atoms): 290 to 853 s each on 16 vCPUs (Intel Xeon)."]}